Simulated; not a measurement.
{"formula": "Ba2Ag2HfSe5", "space_group": "C2/m", "property": "large polarons", "method": {"name": "r²SCAN+rVV10, by Fröhlich's model and Feynman's solution of it, from the band masses, the Born charges and the vibrations at Γ, with the response to a field in r²SCAN", "program": "dft", "known_error": "In our tests on six simple semiconductors and halides, the electrons' coupling lay within 20% of the value that follows from measurements in five (listed by Devreese, arXiv:cond-mat/0004497) and was half of it in CuCl (whose measured phonon we took from memory), and holes, edges of d or f bands and compounds of Pb, Bi or Po weren't tested."}, "notes": ["Spin–orbit coupling is left out. Where an edge is made of the levels of Hf or Se, other than s levels, it can change that carrier's mass severalfold, and the other values change with the mass.", "Masses are in electron masses, at the polar phonons' energy from each band edge, and α is the Fröhlich coupling. The model leaves out short-range forces, which can trap a carrier whatever its α.", "Here k is in the reciprocal vectors of the cell that is given.", "The remaining notes are on the crystal's structure and ground state.", "r²SCAN+rVV10 puts Cu's and Ag's filled d levels too high, so such a compound's gap is typically 0.6 to 1.1 eV too narrow, and can close."], "caution": "Some of these results are doubtful; see the notes after them.", "values": {"electron_frohlich_coupling": null, "electron_polaron_binding_meV": null, "electron_polaron_mass_m_e": null, "hole_frohlich_coupling": null, "hole_polaron_binding_meV": null, "hole_polaron_mass_m_e": null, "mean_longitudinal_polar_phonon_meV": null}, "structure": {"cell": {"a": 13.475, "b": 4.13, "c": 10.857, "beta": 119.36}, "sites": [["Ag", "4i", 0.3406, 0, 0.5734], ["Ba", "4i", 0.1528, 0, 0.7421], ["Hf", "2a", 0, 0, 0], ["Se", "2d", 0, 0.5, 0.5], ["Se", "4i", 0.1587, 0, 0.272], ["Se", "4i", 0.3917, 0, 0.0482]], "relaxed_in": "r²SCAN+rVV10", "starting_structure": "a calculated one, made by putting other elements into a structure from the Materials Project or the Crystallography Open Database and relaxing it with the learned potential PET-OMat"}, "ground_state": {"method": "r²SCAN+rVV10", "program": "dft", "energy_above_hull_meV_per_atom": 30, "magnetic_order": "none"}, "notes_on_the_results": {"notes": ["A polar vibration is so soft that the coupling depends on small errors in the forces. The lowest polar one lies at 22 cm⁻¹, and its kinetic energy is 69% Ag, 17% Se and 12% Ba. Adding (2.5 meV)² to the square of each vibration's energy changes the coupling by more than our limit of 8%.", "ε∞ is 8.14 and ε₀ is 33.5, and 1/ε∞ − 1/ε₀, as a mean over directions, is 0.0907. The longitudinal polar modes that screen most lie between 5 and 26 meV. One mean stands for them only roughly. Of all this, only ε∞ counts as a value.", "Electrons, at the zone-boundary point k = (1, 0, 0): the conductivity mass is 0.43, and α uses ⟨√m⟩² = 0.53. Summed over the polar modes, α is 2.04, and with a mean phonon of 16 meV the length √(ħ/2mω) is 21.2 Å. The polaron is bound by 33.4 meV, and its mass is 0.71. With the band's anisotropy, the coupling is taken to add to the polaron's mass as α = 2.56 would in a round band. By direction and band, the masses run from about 0.20 to 1.6 or more, so one mass stands for them only roughly. None of these numbers for the electrons counts as a value, since they rest on that soft vibration.", "Holes, at Γ: the conductivity mass is 0.38, and α uses ⟨√m⟩² = 0.44. Summed over the polar modes, α is 1.86, and with a mean phonon of 16 meV the length √(ħ/2mω) is 23.3 Å. The polaron is bound by 30.5 meV, and its mass is 0.58. With the band's anisotropy, the coupling is taken to add to the polaron's mass as α = 2.20 would in a round band. By direction and band, the masses run from about 0.20 to 1.4 or more, so one mass stands for them only roughly. None of these numbers for the holes counts as a value, since they rest on that soft vibration.", "With so narrow a calculated gap, ε∞ and a light band's mass can be far off, and the polarons' values with them."]}, "run_times": {"this_property": ["r²SCAN+rVV10 finite-difference Γ-point phonons with their ground state, 2 runs (10 atoms): 2.1 min (108 k-points) and 6.7 min (400 k-points) on 16 vCPUs (AMD EPYC).", "r²SCAN DFPT permittivity and Born charges with their ground state (10 atoms, 108 k-points, 450-point k-mesh for the density and further k-points of its own for the field's response): 4.1 min on 16 vCPUs (AMD EPYC).", "r²SCAN+rVV10 single point with band energies, 2 runs (10 atoms, 108 k-points, bands at 105 k-points): 14 to 15 s each on 16 vCPUs (AMD EPYC).", "Together these used 3.6 vCPU-hours."]}}